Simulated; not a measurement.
{"formula": "LaF3", "space_group": "P6_3/mmc", "property": "elastic stiffness", "method": {"name": "r²SCAN, from the stresses under strains of about 1% with the atoms relaxed, at 0 K", "program": "dft", "known_error": "In our tests of r²SCAN on semiconductors and insulators without moments, the bulk modulus was typically 6% from the measured one (167 crystals), and the shear modulus 4%, mostly too high (57)."}, "notes": ["The constants are the independent ones, in Voigt's notation, with x along a and y in the plane of a and b.", "The first three moduli are a polycrystal's, as Hill's means of Reuss's and Voigt's bounds, and they give the sound speeds and the Debye temperature. The hydrostatic bulk modulus is a single crystal's, in the limit of zero pressure. The minimum conductivity is Cahill's estimate of what vibrations alone would carry in the same solid fully disordered, at high temperature, and isn't the crystal's.", "An elastically stable crystal can still have unstable vibrations.", "The remaining notes are on the crystal's structure and ground state.", "A real form can lie above another if it is made at high pressure or temperature. DFT can also misrank two forms, as r²SCAN puts rutile above anatase, and hcp Co above bcc.", "The gap of a halide in r²SCAN is typically 25 to 35% too narrow, by our tests."], "caution": "The crystal's structure or ground state is in some doubt; see the notes after the results.", "structure": {"cell": {"a": 4.159, "c": 7.341}, "sites": [["La", "2c", "1/3", "2/3", 0.25], ["F", "2b", 0, 0, 0.25], ["F", "4f", "1/3", "2/3", 0.58]], "relaxed_in": "r²SCAN", "starting_structure": "a calculated one from the Materials Project"}, "values": {"bulk_modulus_GPa": 122, "shear_modulus_GPa": 35.0, "young_modulus_GPa": 95.8, "poisson_ratio": 0.37, "elastically_stable": true, "elastic_constants_GPa": {"C11": 177, "C12": 125, "C13": 60.3, "C33": 250, "C44": 26.6}, "density_g_per_cm3": 5.92, "hydrostatic_bulk_modulus_GPa": 122, "bulk_modulus_bounds_GPa": [122, 122], "shear_modulus_bounds_GPa": [30.5, 39.6], "universal_anisotropy_index": 1.5, "bulk_over_shear_modulus": 3.47, "young_moduli_along_x_y_z_GPa": [86.1, 86.1, 226], "linear_compressibilities_along_x_y_z_per_TPa": [2.78, 2.78, 2.66], "longitudinal_sound_speed_km_per_s": 5.33, "transverse_sound_speed_km_per_s": 2.43, "mean_sound_speed_km_per_s": 2.74, "debye_temperature_K": 341, "minimum_lattice_thermal_conductivity_W_per_m_K": 0.99}, "measured": ["Measured on LaF3 (hexagonal, P-3c1): Debye temperature 392 K.", "Measured on LaF3 (P-3c1): Poisson's ratio 0.32.", "Measured on LaF3 (P-3c1): Young's modulus 120 GPa.", "Measured on LaF3 (P-3c1): bulk modulus 100 GPa.", "Measured on LaF3 (phase not stated): bulk modulus 160.5 GPa (high-pressure phase).", "Measured on LaF3 (tysonite, P-3c1): bulk modulus 104.9 GPa.", "Measured on LaF3 (P-3c1): density 5.941 g/cm³ (single crystal).", "Measured on LaF3 (P-3c1): density 5.9 g/cm³ (293 K).", "Measured on LaF3 (P-3c1): density 5.94 g/cm³ (given as specific gravity).", "Measured on LaF3 (P-3c1): shear modulus 46 GPa."], "ground_state": {"method": "r²SCAN", "program": "dft", "energy_above_hull_meV_per_atom": 19, "magnetic_order": "none"}, "notes_on_the_results": {"notes": ["The remaining notes are on the crystal's structure and ground state.", "The crystal lies 19 meV per atom above another structure of this formula, a measured one (COD 9017319) in space group P-3c1."]}, "run_times": {"this_property": ["r²SCAN relaxation in a fixed cell for the elastic constants, 3 runs (8 atoms, 196 k-points): from 7 s (1 step) to 11 s (3 steps) on 4 vCPUs (AMD EPYC), summing to 26 s.", "r²SCAN relaxation in a fixed cell for the elastic constants, 2 runs (8 atoms, 196 k-points, 4 steps): 7 s each on 16 vCPUs (AMD EPYC).", "Together these used 5.5 vCPU-minutes."]}}